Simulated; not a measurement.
{"formula": "BaSr2MnO5", "space_group": "I4/mcm", "property": "band gap and magnetic moments under pressure", "method": {"name": "r²SCAN+U (U = 1.7 eV on Mn), from cells of slightly less and more volume with the shape and atoms relaxed, at 0 K", "program": "dft", "known_error": "In our tests of r²SCAN on nine mostly stiff crystals without moments, the gap's dE/d ln V was on average 1.0 eV from the measured one and its dE/dP 7 meV per GPa, though a soft crystal's error per GPa can be many times that, and those tests say nothing of a magnet's slopes."}, "notes": ["The remaining notes are on the crystal's structure and ground state.", "In our tests on oxides, the gap in r²SCAN with a U missed measured ones by 0.5 eV on average, and was about as often too wide as too narrow.", "r²SCAN+U can choose the wrong magnetic order, or give one to a crystal that really has none."], "caution": "Some of these results are doubtful; see the notes after them.", "structure": {"cell": {"a": 6.938, "c": 11.521}, "sites": [["Ba", "4a", 0, 0, 0.25], ["Sr", "8h", 0.178, 0.678, 0], ["Mn", "4b", 0, 0.5, 0.25], ["O", "4c", 0, 0, 0], ["O", "16l", 0.1324, 0.6324, 0.3544]], "relaxed_in": "r²SCAN+U (U = 1.7 eV on Mn)", "starting_structure": "a calculated one from the Alexandria database"}, "values": {"gap_slope_with_pressure_meV_per_GPa": -4.5, "gap_slope_with_log_volume_eV": 0.41, "least_direct_gap_slope_with_log_volume_eV": 0.42, "log_moment_slope_with_log_volume": 0.18, "hydrostatic_bulk_modulus_GPa": 89.3}, "ground_state": {"method": "r²SCAN+U", "program": "dft", "energy_above_hull_meV_per_atom": 75, "band_gap_eV": 1.46, "magnetic_order": "antiferromagnetic"}, "notes_on_the_results": {"notes": ["With 2% less and more volume (steps of 0.02 in ln V), and the shape and atoms relaxed, in the same magnetic order, the pressure changes by +1.87 and −1.71 GPa, which is a bulk modulus of 89.3 GPa. Each 1% of volume changes a by 0.37% and c by 0.26%.", "The r²SCAN+U gap changes by −9 meV when squeezed and by +8 meV when stretched, so dE/d ln V is 0.41 eV and dE/dP is −4.5 meV per GPa.", "The least direct gap changes by −9 meV when squeezed and by +8 meV when stretched, so its dE/d ln V is 0.42 eV and its dE/dP is −4.7 meV per GPa.", "The integral of the spin density's size, which is 0.36 μB per atom, changes by −0.35% when squeezed and by +0.36% when stretched, so d ln m/d ln V is 0.18.", "A slope of under 1 eV in the volume is within the method's error, so even its sign is unsure."]}, "run_times": {"this_property": ["r²SCAN+U relaxation in a fixed cell, 5 runs (18 atoms, 128 k-points, spin-polarised): from 18 s (1 step) to 47 s (4 steps) on 16 vCPUs (AMD EPYC), summing to 2.3 min.", "r²SCAN+U single point with band energies, 3 runs (18 atoms, 128 k-points, bands at 34 k-points, spin-polarised): 21 to 25 s each on 16 vCPUs (AMD EPYC), summing to 69 s.", "Together these used 56 vCPU-minutes."]}}